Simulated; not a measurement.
{"formula": "YHfCoAs2", "space_group": "P6_3mc", "property": "orbital make-up of the electronic states", "method": {"name": "r²SCAN, with Löwdin's projections of the states", "program": "our DFT code", "known_error": "In our tests on 61 crystals, our DFT code and VASP agreed within 0.05 eV on a centre and 1 point on a share nine times in ten, but another choice of orbitals often changes a share by 10 to 60% of itself, and typically moves a centre by 0.1 eV, or by 0.3 for an early metal's d and 0.7 for a metal's p."}, "notes": ["Our DFT code projects the states on free atoms' orbitals, made orthogonal by Löwdin's method, and our own script averages over energy, so counts and shares are approximate.", "A shell's centre is the mean energy of the middle 80% of its filled states, over all its element's atoms, and its marks are the means around their 10% and 90% points. Its count includes its share of the bonds, so a formally empty shell has one too.", "Energies are from the valence-band top, and states are counted down to −12 eV, or −17 for Y 4d, Hf 5d, As 4s and As 4p. A shell may have gaps between its marks, so its centre is a mean and needn't be a level. Weight in a distant band can pull a mark far out, and the centre too.", "The shares of the highest filled and the lowest empty state are means over any states that are degenerate with them. Those within 0.3 eV can differ, since a flatter band nearby can outweigh that state.", "The rest of the states lies in shells that aren't named, such as most elements' outer s, or in no orbital, as between the atoms. Most metals' empty p shells aren't projected on, so their neighbours' counts and shares take in part of that weight.", "The d shell of Y is wide enough to take in part of the neighbours' states, so its weight in the filled states can be too high.", "These states are calculated without spin–orbit coupling, which would split Hf 5d.", "The remaining notes are on the crystal's structure and ground state.", "r²SCAN puts the magnetic metals Cr, Fe and Co too low in energy beside many of their compounds, so one that has been made can seem unstable, most of all where that element is among its competing phases."], "caution": "The crystal's structure or ground state is in some doubt; see the notes after the results.", "structure": {"cell": {"a": 4.037, "c": 13.252}, "sites": [["Y", "2b", "1/3", "2/3", 0], ["Hf", "2b", "1/3", "2/3", 0.2605], ["Co", "2a", 0, 0, 0.1797], ["As", "2a", 0, 0, 0.366], ["As", "2b", "1/3", "2/3", 0.6299]], "relaxed_in": "r²SCAN", "starting_structure": "a calculated one, made by putting other elements into a structure from the Materials Project or the Crystallography Open Database and relaxing it with the learned potential PET-OMat"}, "values": {"filled_shells": {"Y 4d": {"electrons_per_atom": 2.2, "centre_eV": null, "lower_mark_eV": null, "upper_mark_eV": -0.8}, "Hf 5d": {"electrons_per_atom": 3.1, "centre_eV": -3.38, "lower_mark_eV": null, "upper_mark_eV": -1.2}, "Co 3d": {"electrons_per_atom": 8.0, "centre_eV": -2.02, "lower_mark_eV": -4.1, "upper_mark_eV": -1.0}, "As 4s": {"electrons_per_atom": 1.5, "centre_eV": -12.03, "lower_mark_eV": -12.8, "upper_mark_eV": -10.0}, "As 4p": {"electrons_per_atom": 3.9, "centre_eV": -4.1, "lower_mark_eV": -5.9, "upper_mark_eV": -2.0}}, "shares_within_0.3_eV_of_the_valence_band_top_percent": {"Co 3d": 35, "Y 4d": 30, "Hf 5d": 19, "As 4p": 10, "As 4s": 1, "the rest": 5}, "shares_within_0.3_eV_of_the_conduction_band_bottom_percent": {"Co 3d": 35, "Hf 5d": 27, "Y 4d": 21, "As 4p": 11, "As 4s": 1, "the rest": 5}, "shares_of_the_highest_filled_state_percent": {"Y 4d": 40, "Hf 5d": 32, "Co 3d": 22, "As 4p": 1, "the rest": 5}, "shares_of_the_lowest_empty_state_percent": {"Co 3d": 29, "As 4p": 25, "Y 4d": 21, "Hf 5d": 20, "As 4s": 1, "the rest": 4}}, "ground_state": {"method": "r²SCAN", "program": "our DFT code", "energy_above_hull_meV_per_atom": 41, "magnetic_order": "none"}, "notes_on_the_results": {"notes": ["Part of Y 4d lies far down, among the s bands, which pull its lower mark down to −9.3 eV, and can pull its centre too, which comes out at −3.20 eV, so neither is given as a value.", "Part of Hf 5d lies far down, among the s bands, which pull its lower mark down to −8.7 eV, so that isn't given as a value.", "The remaining notes are on the crystal's structure and ground state.", "In r²SCAN, a gap as narrow as this crystal's is often half the real one, or less."]}, "run_times": {"this_property": ["Our DFT code, r²SCAN single point with density of states (10 atoms, 243 k-points, 1,280-point k-mesh for the density of states): 21 s on 16 vCPUs (AMD EPYC)."]}}